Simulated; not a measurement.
{"material": "amorphous SiO₂/largely crystalline HfO₂ with an oxide layer of 50% Al and 50% Ho, at 10.9×10¹⁴ cations/cm²", "family": "thinner and thicker dipole layers between amorphous silica and largely crystalline hafnia", "design": {"dopant": "Al", "codopant": "Ho", "share": 50, "cations": 12}, "added_cations_1e14_per_cm2": {"Al": 5.44, "Ho": 5.44}, "method": "Learned potentials made this structure. NEP89 quenched the two films, and PET-MAD relaxed them, and then, with every mass set to 25 u, melted the middle of the stack at 5000 K, held it at 3200 K for 4.5 ps, cooled it to 1400 K in 9 ps and then to 100 K, and relaxed it. r²SCAN in our DFT code at 500 eV (PAW, Γ point, dipole correction) then relaxed it for up to 12 steps, towards 0.12 eV/Å. Atoms tagged 0 stayed where the potentials put them, and those tagged 2 moved as one body. The undoped stacks' and crystalline oxides' values were calculated beforehand in our DFT code, with the same PAW files. A threshold shift is the vacuum step of a blank, which is the same stack with a layer of HfO₂, less this stack's. The learned potential is poor for open 4f shells, so it melted Y in place of Ho, and only the DFT relaxation tells the two apart. There Ho is trivalent, with its 4f electrons held in the core, so their levels are left out of the gap. The blank's layer has as many cations as this one. What HSE06 adds to the blank is taken from a blank with eight. No cell was tested for whether bonds still join the silica to the hafnia.", "check_against_measurements": "At this dose the method failed its check. With La, Al and Y, mean shifts from the blank were 0.37 V off, where predicting no shift gives 0.29, though the three came out in the measured order. From the stack with no layer, which wasn't the check's zero, they were 0.20 V off. The measured values were interpolated or scaled from other doses, and the other elements and quantities are unchecked at this one. Measured with Al alone, in other stacks: +40 mV for each 10¹⁴/cm² (Suarez-Segovia et al., IEEE Electron Device Letters), and +0.12 V for 0.56 nm of its oxide (Zheng et al., IEEE Transactions on Electron Devices, 2022). No measured shift was compared for Ho.", "limits": "There is no silicon channel, gate metal or fixed charge, and the layer was put at the interface by hand. The potentials have no explicit long-range electrostatics. PET-MAD's energies favour large dipoles more than r²SCAN's do, so it probably exaggerates differences between layers. The slab's free faces can set its gap. The melt's height is fixed by an assumed volume for each oxide, which the added thickness mostly repeats.", "note": "This is one small glass. Its step scatters from glass to glass by 0.6 to 1.2 V, depending on the layer, so only the mean of many is a prediction. A state's shares are as our DFT code divides it among the atoms, and another division would give other shares.", "caution": "Some of these results are doubtful; see the notes after them.", "zero_of_the_shifts": "The blank only adds HfO₂ to HfO₂, which should shift nothing, yet its vacuum step lies 0.41 ± 0.05 V from that of the stack with no layer, for an unknown cause. So the zero of these shifts is unsure by about that much, and those from the blank were mostly more negative than the measured ones. This layer's mean shift is negative from the blank and positive from the stack with no layer, so the calculation doesn't show which way it moves a threshold.", "threshold_shift_of_all_cells_V": {"mean": -0.282, "standard_error": 0.087, "cells": 128, "mean_from_the_stack_with_no_layer": 0.128}, "r2SCAN": {"vacuum_step_hafnia_less_silica_eV": -2.184, "slab_gap_eV": 3.52, "highest_filled_state_shares": {"O": 0.94, "Si": 0.0, "Hf": 0.0, "Ho": 0.04, "Al": 0.02}, "lowest_empty_state_shares": {"O": 0.39, "Si": 0.0, "Hf": 0.6, "Ho": 0.0, "Al": 0.0}, "threshold_shift_V": 0.253, "largest_force_left_eV_per_angstrom": 0.056, "dopants": {"Al": {"effective_coordination_number": 4.05, "oxygen_bond_angstrom": 1.789, "share_of_its_oxygens_on_Si": 0.24, "share_of_its_oxygens_on_Hf": 0.52}, "Ho": {"effective_coordination_number": 4.88, "oxygen_bond_angstrom": 2.235, "share_of_its_oxygens_on_Si": 0.4, "share_of_its_oxygens_on_Hf": 0.44}}, "Si_O_Si_bridges": 42, "oxygens_on_one_Si": 12, "O_O_bonds": 0}, "structure_from_the_learned_potentials": {"cell_angstrom": [10.5, 10.5, 30.0], "elements": "O O O Si O Si O Si O O O Si Si O Si O Si O O Si O O O Si Si O O O Si Si O Si O Si O Si O Si O Si O O Si O Si O O O O Si O O O O O O O O O O Si O Si O Si O O O O O Si O O O O O Hf O Hf Hf Hf Hf O O O O Hf O O Hf O O Hf O O Hf O O Hf O O O Hf O O O O Hf O Hf Hf O O O Hf O Hf O Hf O Hf O O Hf O O O O O O O O O O Hf Hf O Hf O Hf O O Hf O O O O O Ho O Ho Al O Al O O O O O Ho Ho O O O Al Al O O Ho Al Ho O Al O", "tags": "000101100101110000010110110111000110101010011011010010101100001101010001111121112211212122222212221121112121221222111212111222212112112122122112111111111111111111111111111111", "positions_angstrom": [[5.747, 2.725, 7.686], [1.735, 3.892, 5.718], [0.318, 4.396, 7.864], [6.211, 3.147, 9.193], [6.294, 5.914, 7.546], [4.772, 3.939, 11.569], [2.007, 4.181, 10.259], [0.259, 4.372, 6.237], [9.318, 0.576, 5.456], [9.112, 7.908, 17.279], [5.131, 6.697, 5.45], [9.889, 8.582, 11.581], [0.73, 4.79, 9.394], [0.883, 2.107, 11.459], [8.843, 1.992, 6.116], [10.344, 5.91, 5.833], [7.461, 5.685, 8.648], [9.013, 8.357, 6.096], [1.593, 8.544, 7.82], [6.919, 8.016, 10.756], [6.5, 4.325, 5.495], [5.72, 8.828, 9.89], [9.789, 7.018, 12.11], [5.953, 2.95, 6.097], [1.5, 7.968, 9.356], [6.378, 7.556, 12.191], [3.918, 0.04, 8.683], [10.03, 4.02, 10.234], [9.837, 6.584, 13.689], [4.285, 8.92, 9.082], [9.634, 3.344, 5.626], [9.035, 6.769, 6.298], [1.346, 0.962, 8.488], [2.086, 3.184, 11.559], [5.273, 5.082, 15.258], [6.416, 5.857, 5.917], [0.382, 8.682, 10.272], [2.049, 9.017, 6.337], [6.606, 1.965, 10.265], [10.226, 0.905, 8.519], [7.216, 6.599, 9.951], [4.352, 7.884, 7.789], [3.193, 3.701, 6.446], [1.076, 6.378, 9.367], [5.128, 6.57, 15.912], [0.735, 9.336, 5.48], [3.006, 8.317, 9.931], [3.652, 2.739, 11.627], [9.304, 1.963, 7.685], [7.078, 2.155, 11.845], [8.743, 6.346, 7.87], [9.842, 10.011, 7.792], [8.782, 5.31, 13.993], [4.4, 3.028, 5.532], [6.837, 1.053, 12.972], [3.531, 5.275, 6.927], [5.108, 4.081, 9.972], [1.783, 3.693, 13.079], [7.236, 1.981, 5.781], [2.794, 10.474, 6.445], [9.833, 9.723, 6.192], [7.792, 6.409, 5.342], [9.901, 2.514, 10.884], [5.74, 6.52, 17.394], [3.943, 6.858, 6.553], [9.643, 1.194, 9.981], [7.516, 4.09, 8.965], [8.342, 8.855, 10.983], [2.828, 7.73, 5.739], [3.059, 2.506, 7.568], [2.815, 0.906, 7.797], [6.233, 3.55, 12.279], [10.075, 0.427, 19.278], [5.544, 2.947, 21.026], [2.62, 5.53, 20.709], [9.106, 7.767, 14.509], [0.42, 5.64, 24.227], [4.346, 5.198, 12.484], [1.73, 4.134, 17.486], [7.366, 8.948, 20.223], [2.17, 8.304, 23.123], [7.418, 5.64, 24.227], [9.21, 10.431, 16.001], [7.608, 3.313, 15.702], [7.42, 6.893, 22.644], [6.939, 0.305, 19.998], [9.169, 8.304, 23.125], [3.65, 4.088, 18.314], [7.417, 4.169, 22.84], [5.666, 3.053, 23.129], [0.418, 9.419, 22.84], [9.167, 4.492, 24.655], [7.42, 0.388, 24.233], [7.417, 1.642, 22.652], [4.008, 9.575, 16.818], [0.419, 0.387, 24.234], [5.673, 9.741, 24.655], [2.169, 4.49, 24.657], [5.552, 0.155, 17.959], [2.458, 2.755, 20.902], [7.421, 9.421, 22.836], [5.636, 8.295, 21.018], [2.509, 8.132, 17.099], [1.415, 6.273, 17.239], [5.664, 1.685, 24.606], [6.73, 8.974, 18.219], [2.167, 6.933, 24.595], [0.565, 5.817, 20.787], [5.668, 6.936, 24.597], [3.917, 5.64, 24.225], [7.373, 5.579, 20.75], [3.915, 4.167, 22.837], [9.167, 9.739, 24.658], [9.17, 1.683, 24.606], [0.563, 9.247, 20.075], [9.211, 8.8, 21.018], [3.894, 7.246, 20.487], [2.166, 1.68, 24.608], [9.957, 6.069, 17.849], [5.666, 4.495, 24.651], [0.456, 1.973, 20.113], [1.341, 9.343, 18.23], [1.705, 0.366, 20.723], [2.166, 3.05, 23.132], [0.418, 6.892, 22.642], [3.919, 6.893, 22.642], [2.171, 9.738, 24.653], [5.976, 7.566, 14.949], [9.171, 6.934, 24.599], [7.37, 4.169, 19.388], [2.153, 8.219, 21.047], [0.418, 1.64, 22.65], [5.25, 5.636, 20.53], [7.726, 6.998, 19.448], [9.167, 3.052, 23.131], [3.958, 4.102, 20.241], [3.916, 1.641, 22.65], [5.671, 8.304, 23.123], [9.219, 5.346, 21.287], [3.921, 0.388, 24.233], [3.923, 9.42, 22.839], [9.161, 2.578, 20.878], [7.238, 2.241, 20.142], [0.419, 4.167, 22.84], [6.092, 0.466, 15.971], [0.156, 7.214, 19.513], [8.074, 5.674, 17.124], [0.084, 9.481, 12.766], [6.435, 4.146, 17.285], [0.402, 4.559, 19.208], [7.884, 1.304, 14.938], [3.317, 1.069, 20.858], [1.202, 2.278, 18.196], [9.631, 8.733, 15.812], [10.264, 4.434, 16.657], [3.532, 7.542, 18.654], [4.262, 0.625, 19.499], [0.831, 6.206, 14.117], [3.562, 6.963, 15.7], [2.763, 5.372, 14.215], [4.844, 9.538, 14.744], [2.148, 3.649, 15.591], [0.929, 8.983, 15.656], [3.031, 9.397, 13.782], [9.133, 4.12, 15.331], [1.374, 9.806, 14.018], [1.416, 0.95, 14.787], [9.914, 2.699, 14.637], [0.59, 0.503, 16.961], [7.367, 7.302, 17.676], [6.539, 5.862, 13.42], [6.419, 2.061, 18.239], [1.146, 2.645, 14.439], [8.659, 2.575, 11.904]]}, "structure_after_r2SCAN": {"cell_angstrom": [10.5, 10.5, 30.0], "elements": "O O O Si O Si O Si O O O Si Si O Si O Si O O Si O O O Si Si O O O Si Si O Si O Si O Si O Si O Si O O Si O Si O O O O Si O O O O O O O O O O Si O Si O Si O O O O O Si O O O O O Hf O Hf Hf Hf Hf O O O O Hf O O Hf O O Hf O O Hf O O Hf O O O Hf O O O O Hf O Hf Hf O O O Hf O Hf O Hf O Hf O O Hf O O O O O O O O O O Hf Hf O Hf O Hf O O Hf O O O O O Ho O Ho Al O Al O O O O O Ho Ho O O O Al Al O O Ho Al Ho O Al O", "tags": "000101100101110000010110110111000110101010011011010010101100001101010001111121112211212122222212221121112121221222111212111222212112112122122112111111111111111111111111111111", "positions_angstrom": [[5.747, 2.725, 7.686], [1.735, 3.892, 5.718], [0.318, 4.396, 7.864], [6.174, 3.191, 9.16], [6.294, 5.914, 7.546], [4.711, 4.049, 11.489], [1.992, 4.154, 10.1], [0.259, 4.372, 6.237], [9.318, 0.576, 5.456], [8.646, 8.429, 16.895], [5.131, 6.697, 5.45], [9.768, 8.835, 11.349], [0.678, 4.826, 9.376], [0.838, 2.152, 11.479], [8.843, 1.992, 6.116], [10.344, 5.91, 5.833], [7.461, 5.685, 8.648], [9.013, 8.357, 6.096], [1.593, 8.544, 7.82], [6.887, 8.096, 10.64], [6.5, 4.325, 5.495], [5.678, 8.867, 9.818], [9.702, 7.276, 11.855], [5.953, 2.95, 6.097], [1.471, 8.0, 9.347], [6.372, 7.722, 12.104], [3.918, 0.04, 8.683], [10.0, 4.048, 10.252], [9.653, 6.861, 13.42], [4.242, 8.926, 9.061], [9.634, 3.344, 5.626], [9.035, 6.769, 6.298], [1.346, 0.962, 8.488], [2.018, 3.272, 11.465], [4.838, 5.553, 15.015], [6.416, 5.857, 5.917], [0.36, 8.856, 10.131], [2.049, 9.017, 6.337], [6.52, 1.976, 10.191], [10.226, 0.905, 8.519], [7.195, 6.624, 9.931], [4.352, 7.884, 7.789], [3.193, 3.701, 6.446], [1.0, 6.422, 9.42], [4.688, 7.061, 15.656], [0.735, 9.336, 5.48], [2.979, 8.307, 9.93], [3.58, 2.861, 11.656], [9.304, 1.963, 7.685], [6.956, 2.208, 11.747], [8.743, 6.346, 7.87], [9.842, 10.011, 7.792], [8.583, 5.59, 13.634], [4.4, 3.028, 5.532], [6.578, 1.121, 12.852], [3.531, 5.275, 6.927], [5.047, 4.123, 9.891], [1.586, 4.018, 12.842], [7.236, 1.981, 5.781], [2.794, 10.474, 6.445], [9.833, 9.723, 6.192], [7.792, 6.409, 5.342], [9.848, 2.529, 10.879], [5.254, 6.969, 17.148], [3.943, 6.858, 6.553], [9.635, 1.204, 9.977], [7.516, 4.09, 8.965], [8.242, 9.041, 10.727], [2.828, 7.73, 5.739], [3.059, 2.506, 7.568], [2.815, 0.906, 7.797], [6.164, 3.632, 12.187], [9.558, 0.991, 18.798], [4.995, 3.491, 20.609], [2.073, 6.099, 20.293], [8.857, 8.02, 14.213], [-0.147, 6.222, 23.798], [4.3, 5.37, 12.309], [1.283, 4.688, 17.156], [6.82, 9.487, 19.79], [1.604, 8.887, 22.693], [6.852, 6.223, 23.798], [8.825, 10.85, 15.617], [7.204, 3.839, 15.3], [6.853, 7.475, 22.214], [6.345, 0.836, 19.536], [8.602, 8.886, 22.696], [3.197, 4.656, 17.945], [6.85, 4.751, 22.41], [5.099, 3.635, 22.7], [-0.149, 10.001, 22.41], [8.601, 5.075, 24.225], [6.854, 0.97, 23.804], [6.85, 2.224, 22.222], [3.592, 10.064, 16.396], [-0.148, 0.97, 23.804], [5.107, 10.323, 24.225], [1.602, 5.073, 24.228], [5.048, 0.692, 17.589], [1.904, 3.337, 20.48], [6.855, 10.004, 22.407], [5.077, 8.88, 20.59], [2.063, 8.651, 16.665], [0.944, 6.812, 16.944], [5.097, 2.267, 24.176], [6.23, 9.492, 17.786], [1.6, 7.515, 24.166], [0.009, 6.329, 20.407], [5.102, 7.518, 24.168], [3.351, 6.223, 23.796], [6.823, 6.139, 20.341], [3.349, 4.75, 22.408], [8.6, 10.322, 24.228], [8.604, 2.265, 24.176], [0.027, 9.81, 19.624], [8.658, 9.395, 20.587], [3.343, 7.815, 20.076], [1.6, 2.263, 24.179], [9.46, 6.604, 17.476], [5.1, 5.077, 24.222], [-0.092, 2.557, 19.646], [0.871, 9.858, 17.819], [1.146, 0.947, 20.288], [1.6, 3.632, 22.703], [-0.148, 7.474, 22.213], [3.352, 7.475, 22.212], [1.605, 10.321, 24.223], [5.642, 8.03, 14.774], [8.604, 7.516, 24.17], [6.827, 4.712, 19.003], [1.616, 8.813, 20.619], [-0.148, 2.223, 22.221], [4.712, 6.201, 20.188], [7.221, 7.544, 19.045], [8.6, 3.635, 22.702], [3.437, 4.679, 19.863], [3.349, 2.224, 22.221], [5.105, 8.887, 22.694], [8.655, 5.869, 20.92], [3.354, 0.97, 23.803], [3.357, 10.003, 22.409], [8.603, 3.107, 20.448], [6.693, 2.774, 19.736], [-0.148, 4.75, 22.411], [5.659, 0.997, 15.644], [-0.393, 7.733, 19.155], [7.588, 6.199, 16.723], [-0.164, 9.831, 12.504], [5.99, 4.656, 16.906], [-0.121, 5.02, 18.882], [7.467, 1.738, 14.754], [2.752, 1.659, 20.414], [0.726, 2.81, 17.765], [9.263, 9.164, 15.412], [9.836, 4.968, 16.333], [3.067, 8.099, 18.243], [3.695, 1.231, 19.05], [0.634, 6.5, 13.892], [3.137, 7.407, 15.35], [2.582, 5.702, 13.911], [4.581, 10.015, 14.378], [1.835, 4.126, 15.328], [0.556, 9.441, 15.276], [2.77, 9.82, 13.438], [8.816, 4.48, 15.015], [1.124, 10.246, 13.688], [1.186, 1.367, 14.506], [9.662, 3.024, 14.545], [0.173, 1.013, 16.561], [6.876, 7.828, 17.26], [6.35, 6.1, 13.359], [5.946, 2.607, 17.814], [0.884, 3.054, 14.216], [8.556, 2.552, 11.86]]}, "notes_on_the_results": {"known_limit": "Where our DFT code holds a lanthanide's 4f shell in the core, it uses pslibrary's PAW files with an added f projector. That projector was set by agreement with VASP, so a repeat in VASP isn't wholly independent. "}, "run_times": ["melt and quench of 2 cells with the learned potential PET-MAD, 64 runs (174 atoms): 2,247 to 5,195 s each on 4 vCPUs (AMD EPYC, Intel Xeon).", "r²SCAN relaxation in our DFT code, 128 runs (174 atoms): 154 to 872 s each on 16 vCPUs (AMD EPYC, Intel Xeon).", "HSE06 single point in our DFT code, 4 runs (174 atoms): 819 to 1,365 s each on 16 vCPUs (AMD EPYC, Intel Xeon)."]}